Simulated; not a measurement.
{"formula": "Sc2Ir5GeSi2", "space_group": "P4/mbm", "property": "orbital make-up of the electronic states", "method": {"name": "r²SCAN, with Löwdin's projections of the states", "program": "our DFT code", "known_error": "In our tests on 61 crystals, our DFT code and VASP agreed within 0.05 eV on a centre and 1 point on a share nine times in ten, but another choice of orbitals often changes a share by 10 to 60% of itself, and typically moves a centre by 0.1 eV, or by 0.3 for an early metal's d and 0.7 for a metal's p."}, "notes": ["Our DFT code projects the states on free atoms' orbitals, made orthogonal by Löwdin's method, and our own script averages over energy, so counts and shares are approximate.", "A shell's centre is the mean energy of the middle 80% of its filled states, over all its element's atoms, and its marks are the means around their 10% and 90% points. Its count includes its share of the bonds, so a formally empty shell has one too.", "Energies are from the Fermi level, and states are counted down to −12 eV, or −17 for Sc 3d, Ge 4s, Ge 4p and Si 3p. A shell may have gaps between its marks, so its centre is a mean and needn't be a level. Weight in a distant band can pull a mark far out, and the centre too.", "Densities of states are of both spins, and are converged to about 5%, except beside narrow peaks and in dips. Those at the Fermi level are averaged over about 0.1 eV, so beside a steep edge they take in its tail.", "The rest of the states lies in shells that aren't named, such as most elements' outer s, or in no orbital, as between the atoms. Most metals' empty p shells aren't projected on, so their neighbours' counts and shares take in part of that weight.", "The d shell of Sc is wide enough to take in part of the neighbours' states, so its weight in the filled states and at the Fermi level can be too high.", "These states are calculated without spin–orbit coupling, which would split Ir 5d."], "values": {"filled_shells": {"Sc 3d": {"electrons_per_atom": 1.8, "centre_eV": -3.13, "lower_mark_eV": -7.0, "upper_mark_eV": -0.7}, "Ir 5d": {"electrons_per_atom": 8.1, "centre_eV": -3.55, "lower_mark_eV": -6.2, "upper_mark_eV": -1.4}, "Ge 4s": {"electrons_per_atom": 1.4, "centre_eV": -9.79, "lower_mark_eV": -11.6, "upper_mark_eV": -4.2}, "Ge 4p": {"electrons_per_atom": 2.9, "centre_eV": -4.62, "lower_mark_eV": -7.4, "upper_mark_eV": -1.5}, "Si 3p": {"electrons_per_atom": 2.8, "centre_eV": -5.49, "lower_mark_eV": -7.9, "upper_mark_eV": -2.1}}, "states_at_the_fermi_level_per_eV_per_atom": 0.29, "mean_states_per_eV_per_atom_in_ranges_from_the_fermi_level": {"−1.5 to 0 eV": 0.47, "−0.3 to 0 eV": 0.3, "0 to 0.3 eV": 0.28, "0 to 1.5 eV": 0.54}, "shares_at_the_fermi_level_percent": {"Ir 5d": 41, "Sc 3d": 20, "Si 3p": 9, "Ge 4p": 6, "Ge 4s": 2, "the rest": 23}, "states_at_the_fermi_level_per_eV_per_atom_of_its_element": {"Sc 3d": 0.29, "Ir 5d": 0.24, "Ge 4s": 0.066, "Ge 4p": 0.16, "Si 3p": 0.12}}, "structure": {"cell": {"a": 9.327, "c": 3.48}, "sites": [["Sc", "4g", 0.1732, 0.6732, 0], ["Ir", "2c", 0, 0.5, 0.5], ["Ir", "8j", 0.0705, 0.2071, 0.5], ["Ge", "2a", 0, 0, 0], ["Si", "4g", 0.3738, 0.8738, 0]], "relaxed_in": "r²SCAN", "starting_structure": "a calculated one from the Alexandria database"}, "ground_state": {"method": "r²SCAN", "program": "our DFT code", "energy_above_hull_meV_per_atom": 85, "magnetic_order": "none"}, "notes_on_the_results": {"notes": ["Within 1.5 eV of the Fermi level the density of states, per eV and atom and averaged over about 0.1 eV, is highest (0.98) at −1.30 eV. Within 1.5 eV of the Fermi level it is lowest (0.25) at +0.35 eV."]}, "run_times": {"this_property": ["Our DFT code, r²SCAN single point with density of states (20 atoms, 160 k-points, 931-point k-mesh for the density of states): 49 s on 16 vCPUs (Intel Xeon)."]}}